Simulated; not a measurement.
{"formula": "La2PtGa10", "space_group": "I4/mmm", "property": "electric field gradients and quadrupole couplings", "method": {"name": "r²SCAN", "program": "dft", "known_error": "These runs use's own PAW data, which differ from the ground state's."}, "notes": ["The gradients are for atoms at rest. Vzz is the tensor's principal value of largest size. A coupling is the size of eQVzz/h, for the isotope's tabulated quadrupole moment Q (Stone, IAEA, INDC(NDS)-0833, 2021). A site's number counts its element's sites in the structure's order.", "Spin–orbit coupling is left out, which can move the gradients at and beside Pt. In our tests it moved some heavy elements' by next to nothing, and Bi's in Bi₂Se₃ by over half.", "We haven't compared a gradient at Pt with measurement, so the known error doesn't cover it."], "caution": "Some of these results are doubtful; see the notes after them.", "structure": {"cell": {"a": 4.411, "c": 26.149}, "sites": [["La", "4e", 0, 0, 0.1443], ["Pt", "2a", 0, 0, 0], ["Ga", "4d", 0, 0.5, 0.25], ["Ga", "4e", 0, 0, 0.3023], ["Ga", "4e", 0, 0, 0.3955], ["Ga", "8g", 0, 0.5, 0.0512]], "relaxed_in": "r²SCAN", "starting_structure": "a guess, made by putting other elements into another crystal's structure, and relaxing or resizing it with learned potentials"}, "values": {"sites": {"La": {"Vzz_1e21_V_per_m2": 3.89, "asymmetry": 0.0, "isotope": "139La", "quadrupole_coupling_size_MHz": 19.4, "highest_NQR_line_MHz": 4.15}, "Pt": {"Vzz_1e21_V_per_m2": 4.67, "asymmetry": 0.0, "Vzz_axis": "along c"}, "Ga1": {"Vzz_1e21_V_per_m2": -6.15, "asymmetry": 0.0, "isotope": "69Ga", "quadrupole_coupling_size_MHz": 25.4, "highest_NQR_line_MHz": 12.7}, "Ga2": {"Vzz_1e21_V_per_m2": -1.8, "asymmetry": 0.0, "isotope": "69Ga", "quadrupole_coupling_size_MHz": 7.46, "highest_NQR_line_MHz": 3.73}, "Ga3": {"Vzz_1e21_V_per_m2": -1.66, "asymmetry": 0.0, "isotope": "69Ga", "quadrupole_coupling_size_MHz": 6.84, "highest_NQR_line_MHz": 3.42}, "Ga4": {"Vzz_1e21_V_per_m2": 8.18, "asymmetry": 0.08, "isotope": "69Ga", "quadrupole_coupling_size_MHz": 33.8, "highest_NQR_line_MHz": 16.9}}}, "ground_state": {"method": "r²SCAN", "program": "dft", "energy_above_hull_meV_per_atom": 0, "magnetic_order": "none"}, "notes_on_the_results": {"notes": ["By Löwdin's projections in the DFT code, Pt's d orbitals hold 8.95 electrons, and dxy + dx²−y² − (dxz + dyz)/2 − dz² is −0.06, with z along the axis of Vzz. These counts move charge from anions to cations, so they compare only between sites with like neighbours, and to about 0.03 electron. A positive imbalance makes Vzz more positive, but uneven p orbitals, which aren't counted, often outweigh it.", "The gradient at Pt is what is left of large parts that cancel.", "At La, Ga1, Ga2, Ga3 and Ga4, a coarser mesh of k-points may change the gradient by up to a quarter, or by 0.04 × 10²¹ V/m² where it is small."]}, "run_times": {"this_property": ["r²SCAN single point with electric field gradients (13 atoms, 800 k-points): 49 s on 4 vCPUs (Intel Xeon).", "r²SCAN single point with electric field gradients on a coarser k-mesh as a check (13 atoms, 400 k-points): 92 s on 4 vCPUs (Intel Xeon).", "r²SCAN single point (13 atoms, 400 k-points): 45 s on 4 vCPUs (AMD EPYC).", "Together these used 12 vCPU-minutes."]}}